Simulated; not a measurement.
{"formula": "Pb4O(BO3)(PO4)", "space_group": "P2_1/c", "property": "point defect", "of": {"defect": "P vacancy"}, "method": {"name": "r²SCAN supercell at one k-point, searched from several starting structures in PBEsol, corrected for its size, and set against HSE06's band edges", "program": "VASP 6.6.1, with our DFT code for the band edges and the permittivity, and pydefect 0.10.1 for the correction", "known_error": "This sort of defect wasn't checked systematically, but donors' levels deeper than 0.1 eV were 0.4 eV from measured ones on average, and anion vacancies' 0.6 eV, and localised holes were up to 0.8 eV too deep; formation energies were 0.5 eV off for Schottky and Frenkel pairs, nearly all in halides, and a like calculation of neutral oxygen vacancies was 0.8 eV off."}, "notes": ["Charges from +3 to −5 were calculated, in a supercell of 112 atoms whose images lie 12.4 Å apart. There, at one mean-value k-point, away from Γ, VASP relaxed 74 defect structures with PBEsol, and then, with r²SCAN, the best at each charge that the defect held. A relaxation stops, often at its first step in the second functional, once it is predicted to gain under 4 meV more in the first or 8 meV in the second, and that gain is counted. One that runs out of steps may have up to 50 meV left. The size correction (after Kumagai and Oba) uses a static permittivity of 20 to 33 by axis.", "The remaining notes are on the crystal's structure and ground state.", "The gap in r²SCAN is typically 20 to 30% too narrow, by our tests.", "With spin–orbit coupling a gap in r²SCAN is usually too narrow, so it needn't be nearer the real one than the gap without."], "caution": "Some of these results are doubtful; see the notes after them.", "values": {"host_band_gap_eV": 3.91, "stable_charges": null, "transition_levels": [{"charges": "+2/+1", "above_valence_band_eV": null, "below_conduction_band_eV": null}, {"charges": "+1/0", "above_valence_band_eV": null, "below_conduction_band_eV": null}, {"charges": "0/-1", "above_valence_band_eV": 1.58, "below_conduction_band_eV": 2.33}, {"charges": "-1/-4", "above_valence_band_eV": 1.8, "below_conduction_band_eV": 2.11}, {"charges": "-4/-5", "above_valence_band_eV": 2.02, "below_conduction_band_eV": 1.89, "kind": "hole localised at the defect"}], "formation_energy_with_fermi_level_at_valence_band_top_eV": {"+2": 1.9, "+1": null, "0": 4.42, "-1": 6.0, "-2": 7.96, "-3": 9.79, "-4": 11.42, "-5": 13.44}, "formation_energy_with_fermi_level_in_mid_gap_eV": 3.6, "growth_for_these_energies": {"favours_the_defect": "most", "chemical_potentials_from_elements_at_0_K_eV": {"P": -7.04}, "in_equilibrium_with": ["O₂ gas at 1000 K and 1 bar", "solid PbO from the Materials Project", "solid Pb₈O₃(B₂O₅)(BO₃)₂ from the Materials Project"]}, "opposite_growth": {"chemical_potentials_from_elements_at_0_K_eV": {"P": -3.23}, "in_equilibrium_with": ["elemental Pb", "solid Pb₂B₂O₅ from the Materials Project", "solid Pb₄O(PO₄)₂ from the Materials Project"], "adds_to_formation_energy_eV": 3.81}, "unpaired_electrons": {"+2": 1, "+1": 0, "0": 1, "-1": 0, "-4": 1, "-5": 0}}, "structure": {"cell": {"a": 10.202, "b": 7.029, "c": 13.004, "beta": 112.93}, "sites": [["Pb", "4e", 0.0465, 0.1966, 0.4247], ["Pb", "4e", 0.2594, 0.0086, 0.7938], ["Pb", "4e", 0.2724, 0.5085, 0.7688], ["Pb", "4e", 0.3662, 0.7278, 0.0674], ["B", "4e", 0.0398, 0.7396, 0.3585], ["P", "4e", 0.3974, 0.2503, 0.1031], ["O", "4e", 0.0251, 0.126, 0.5983], ["O", "4e", 0.0347, 0.0973, 0.2123], ["O", "4e", 0.1851, 0.7484, 0.8859], ["O", "4e", 0.2098, 0.7202, 0.1639], ["O", "4e", 0.2941, 0.0821, 0.0917], ["O", "4e", 0.3242, 0.1093, 0.5055], ["O", "4e", 0.4323, 0.1417, 0.7141], ["O", "4e", 0.4627, 0.6767, 0.4022]], "relaxed_in": "r²SCAN", "starting_structure": "a measured one from the Crystallography Open Database"}, "ground_state": {"method": "r²SCAN", "program": "our DFT code", "energy_above_hull_meV_per_atom": 0, "magnetic_order": "none"}, "notes_on_the_results": {"notes": ["Aligned by the mean electrostatic potential, HSE06's valence-band top lies 0.50 eV below r²SCAN's, and its conduction-band bottom 0.17 eV above r²SCAN's, whose gap is 3.24 eV with the supercell's settings. These values leave out spin–orbit coupling, which narrows the ground state's gap by 0.23 eV. Unless it is said below, a deep level stays put while those edges move, so its depth changes by that edge's shift.", "The level (−1/−4) takes more than one electron at once (negative U), and there the charge −2 lies 0.15 eV higher and −3 lies 0.18 eV higher. At the level (−4/−5) the hole is localised on and around one Pb (one with 3 O and 1 Pb neighbours). Its energy is taken from the orbital that it empties, in the distorted cell with that orbital filled, since r²SCAN would spread it out, and moves with the valence-band top from r²SCAN to HSE06. In our tests holes that spread this far over their neighbours came out 0.2 to 0.3 eV too deep in a cell of the usual size.", "At a charge of −5, one Pb atom nearby moves 2.1 Å towards the site, and then has 3 O at 2.18 to 2.30 Å. At a charge of −1, one O atom nearby moves 1.5 Å, and then has 1 O at 1.45 Å, while 2 other O atoms move 1.0 to 1.4 Å, and 3 atoms have between them formed 2 O–O bonds of 1.45 Å. At a charge of 0, with one unpaired electron and 91% of the atoms' spin on three O, one O atom nearby moves 2.0 Å away from the site, and then has 3 Pb at 2.21 to 2.34 Å and 1 O at 2.64 Å, while 2 other O atoms move 1.4 to 1.5 Å, and 3 atoms have between them formed 2 O–O bonds of 1.36 Å. At a charge of +2, with one unpaired electron and 93% of the atoms' spin on four O, one O atom nearby moves 1.8 Å, into the empty site, and then has 1 O at 1.28 Å, while one other O atom moves 1.4 Å, and 4 atoms have between them formed 2 O–O bonds of 1.28 Å. At a charge of −4 the defect has the localised hole. 27% of its orbital is on one Pb, with 55% in all on three O nearby. The Pb's 3 bonds to O, of 2.18 to 2.30 Å, shorten by between 0.03 and 0.09 Å, and its bond to Pb, of 3.20 Å, lengthens by 0.22 Å. The Pb moves 0.92 Å relative to those neighbours.", "At a charge of −3 it or the atoms near it can rearrange, but the best such structure that was found misses being stable by 0.18 eV where it comes nearest: one Pb atom nearby moves 2.6 Å, into the empty site, and then has 3 O at 2.15 to 2.35 Å, and two O have formed a bond of 1.49 Å.", "At a charge of −1 the defect can capture an electron from the conduction-band bottom, which frees 1.96 eV. Its luminescence isn't settled, since with the atoms held the charge of −2 didn't stay on the defect, so these numbers are only for information. The atoms then move, by 12.0 amu^½ Å in mass-weighted distance, and give 2.34 eV to phonons, which is more than that, so it gives off no light. Of that relaxation, 0.17 eV is the correction for the cell's size, mostly for the ions' polarisation beyond it. The motion and its forces are only those within the cell. By the forces that set off that motion, the phonons' mean energy is 8 meV, and so the Huang–Rhys factor is 293. The two states' parabolas cross 0.02 eV up, which is the classical barrier to capture without light. Any error in HSE06's gap passes into these energies. This capture is at the level (−1/−2), 1.95 eV above the valence-band top and 1.96 eV below the conduction-band bottom. That isn't among the levels above, since the state at a charge of −2 misses being stable by 0.15 eV where it comes nearest. In that state, with one unpaired electron and 89% of the atoms' spin on two O, one O atom nearby moves 1.4 Å away from the site, and then has 3 Pb at 2.20 to 2.52 Å and 1 O at 2.59 Å, while 2 other O atoms move 0.7 to 0.9 Å, and two O have formed a bond of 1.34 Å.", "At the higher charges, the vacancy's holes can bond the anions around it in many ways. So further starting structures brought those anions together, or moved one towards the empty site. The most promising new structures, if any, were also relaxed in r²SCAN, and count where it finds them clearly lower. A still lower one isn't ruled out. At a charge of −5 the correction for the cell's size is 2.0 eV. It takes the charge as a point, and hasn't been tested here at so high a charge, so what rests on that state is less sure than usual.", "These further numbers aren't settled. A state at a charge of +3 isn't counted, since this method can't put a further, loosely held hole on the same footing as the trapped first one. If it is counted, then by r²SCAN's own states, at +3, +2, +1, 0, −1, −2, −3, −4 and −5, without the trapped one, (+3/+2) lies 0.27 eV above the valence-band top.", "The closed shell at a charge of +1 came out unstable beside a stable open one, from whose structure it wasn't started. So a lower form or spin of it may have been missed, and its energy and levels aren't settled. By this method a hole also traps itself in the perfect crystal, by 0.51 eV, so no more than the rest of its depth binds it to the defect.", "These numbers aren't settled, and are only for information. The charges that came out stable are +2, 0, −1, −4 and −5. With the Fermi level at the valence-band top, the formation energy came out at 3.39 eV at a charge of +1. Counted from the valence-band top, the runs put the level (+2/0) at 1.26 eV.", "O₂ is taken as no richer than at 1000 K and 1 bar, and all else is at 0 K. With the Fermi level less than 1.22 eV below the conduction-band bottom its energy is below zero, so it would form until it had pushed the Fermi level back.", "The size correction reaches 2.0 eV, so the energy at a charge of −5 is less sure. Its structure at a charge of +1 isn't described here, and may differ by bonds that are broken or made. Only the nearest neighbours are listed, so longer bonds may be left out. In such a compound of Pb, HSE06's gap may be too wide as well as too narrow, and the levels' depths err with it. The edges' error also passes into the formation energies of charged states, and of those with a shallow or localised carrier.", "The remaining notes are on the crystal's structure and ground state.", "The ground state's band edges weren't searched for again with spin–orbit coupling, so its gap with that may be too wide."]}, "run_times": {"this_property": ["Our DFT code, r²SCAN single point (56 atoms, 12 k-points): 13 s on 16 vCPUs (Intel Xeon).", "Our DFT code, HSE06 single point with band energies (56 atoms, 9 k-points, bands at 1 k-point): 5.0 min on 32 vCPUs (Intel Xeon).", "Our DFT code, r²SCAN single point with band energies (56 atoms, 24 k-points, bands at 4 k-points): 12 s on 16 vCPUs (AMD EPYC).", "Our DFT code, r²SCAN DFPT Γ-point phonons, permittivity and Born charges with their ground state (56 atoms, 12 k-points, further k-points of its own for the field's response): 3.5 min on 16 vCPUs (AMD EPYC).", "pydefect, finite-size charge corrections, 105 runs: 2 to 10 s each on 4 vCPUs, summing to 5.1 min.", "Its runs, timed or not, include those on the perfect crystal, and any on an element, but not those behind its hull of competing phases."]}}